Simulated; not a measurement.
{"formula": "Mg3ZnO4", "space_group": "Pmmm", "property": "surface energy and band edges", "of": {"face": "(0 1 0)", "terminations": ["MgZnO2, with Mg2O2 at 2.11 Å beneath it as cut", "Mg2O2, with MgZnO2 at 2.11 Å beneath it as cut"]}, "method": {"name": "r²SCAN on a slab, with HSE06 for the band edges that are marked so", "program": "dft", "known_error": "In our tests on ten faces, ionisation energies were on average 0.4 eV off in HSE06 and 0.8 in r²SCAN, and up to 1.1 and 1.7 too low (MgO), and seven faces' affinities 0.3 and 0.4 eV off on average, and up to 0.9 and 1.2; the surface energy is untested."}, "notes": ["The band edges are the crystal's own, and leave out the face's states in the gap, which either side may hold.", "The cut breaks 16.8 Mg–O (2.11 Å) and 5.6 Zn–O (2.11 Å) bonds per nm², for the two new faces together.", "The slab's two sides differ, so its energy and stress are their means, and any pair of numbers is in the order of the terminations.", "The slab is bare and stoichiometric. A learned potential (PET-OMat) chose its cut and starting positions, from which r²SCAN relaxed it, with its middle held. A reconstruction may have been missed.", "The remaining notes are on the crystal's structure and ground state.", "The gap in r²SCAN is typically 20 to 30% too narrow, by our tests."], "structure": {"cell": {"a": 2.988, "b": 4.219, "c": 5.968}, "sites": [["Mg", "1a", 0, 0, 0], ["Mg", "2t", 0.5, 0.5, 0.2501], ["Zn", "1c", 0, 0, 0.5], ["O", "1e", 0, 0.5, 0], ["O", "1g", 0, 0.5, 0.5], ["O", "2s", 0.5, 0, 0.2447]], "relaxed_in": "r²SCAN", "starting_structure": "a calculated one from the Alexandria database", "slab": {"atoms": 40, "thickness_A": 21.1, "surface_cell": {"a": 2.99, "b": 5.97, "gamma": 90.0}}}, "values": {"mean_surface_energy_J_per_m2": 1.03, "ionisation_energy_eV": [5.09, 4.78], "electron_affinity_eV": [1.33, 1.01], "ionisation_energy_hse06_eV": [5.84, 5.59], "electron_affinity_hse06_eV": [0.96, 0.71], "empty_surface_states_below_conduction_bottom_eV": 0.64, "mean_tensile_surface_stress_averaged_over_directions_N_per_m": 3.7, "outer_atoms_move_out_from_slab_middle_A": [{"Mg": -0.02, "Zn": 0.0, "O": 0.02}, {"Mg": -0.04, "O": 0.02}]}, "ground_state": {"method": "r²SCAN", "program": "dft", "energy_above_hull_meV_per_atom": 23, "magnetic_order": "none"}, "run_times": {"this_property": ["The learned potential PET-OMat, first guess at the structure, which DFT may not use (8 atoms): 10 s on 4 vCPUs (Intel Xeon).", "The learned potential PET-OMat, screening and relaxations of candidate slabs, 3 runs (at most 128 atoms): from 24 s (1 face) to 2.6 min (13 faces) on 16 vCPUs, summing to 3.8 min.", "r²SCAN single point, 9 runs: from 9 s (8 atoms, 180 k-points) to 92 s (40 atoms, 28 k-points, cell with vacuum) on 4 vCPUs (Intel Xeon), summing to 5.6 min.", "r²SCAN single point, 4 runs (cell with vacuum): from 6 s (40 atoms, 15 k-points) to 34 s (64 atoms, 20 k-points) on 16 vCPUs, summing to 69 s.", "r²SCAN relaxation in a fixed cell, 6 runs (cell with vacuum): from 12 s (64 atoms, 8 k-points, 3 steps) to 25 s (40 atoms, 8 k-points, 4 steps) on 16 vCPUs, summing to 2.0 min.", "r²SCAN single point with band energies, 3 runs (cell with vacuum): from 24 s (64 atoms, 20 k-points, bands at 33 k-points) to 72 s (64 atoms, 15 k-points, bands at 26 k-points) on 16 vCPUs, summing to 2.4 min.", "r²SCAN single point with band energies (8 atoms, 108 k-points, bands at 1 k-point): 6 s on 4 vCPUs (Intel Xeon).", "HSE06 single point with band energies (8 atoms, 108 k-points, bands at 4 k-points): 12 s on 16 vCPUs (Intel Xeon).", "HSE06 single point, 3 runs (cell with vacuum): from 13 s (24 atoms, 15 k-points) to 57 s (48 atoms, 9 k-points) on 16 vCPUs, summing to 94 s.", "Together these used 3.4 vCPU-hours.", "These runs were for 3 cuts of its faces together."]}}